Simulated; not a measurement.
{"formula": "AmCdBi2", "space_group": "I4/mmm", "property": "relaxed structure and formation energy", "method": {"name": "r²SCAN+rVV10", "program": "dft", "known_error": "On compounds of Pa to Cm in our tests, with or without rVV10, it missed over 50 measured formation enthalpies by 0.07 to 0.08 eV per atom and 147 volumes by 2.2% on average."}, "notes": ["One compound that might be among its lowest competing phases, Am₂₁Cd₄Bi₁₈ (structure by analogy, space group C2/m, with 86 atoms in its primitive cell), went uncalculated, so the energy above the hull may be too low.", "DFT took every step of the relaxation. No distortion of lower symmetry was looked for, except any that an order of spins or orbitals brings, so the crystal may be unstable against one.", "The values with spin–orbit coupling rest on a further run, with no atom moved and the spins started along c. All the others leave it out. With Pa to Cm we haven't tested the coupling's effect on the formation energy against measurement, and it can differ much between functionals and between programs.", "The hull is built from a list of measured and predicted phases of these elements, in the same method. Most of those were relaxed by a learned potential and then loosely by DFT, which in a few left the potential's cell as it was.", "In our tests the cohesive energies of Th to Cm missed by up to 1 eV per atom.", "Without spin–orbit coupling, which lowers free atoms of Tl, Pb, Bi and Po, the cohesive energy is too high.", "The density takes Am's mass number as 243.", "The states at the Fermi level are averaged over about 0.1 eV.", "A label such as Bi1 counts that element's sites, in the structure's order.", "Rough estimates, from structures that learned potentials relaxed, put some other structures of this formula higher, and DFT didn't calculate them.", "Nearly all the compounds of Am from which the hull is built are copies of like elements' compounds, so a missing competing phase is likelier than usual.", "A partly filled 5f shell has several states in r²SCAN, and a calculation can end in one that is up to 0.1 eV per atom above the lowest, with another gap and another ranking of the magnetic orders. In our tests, r²SCAN's volumes for metals with moments on americium ran from 4 to 15% too large. In our tests against measurement, r²SCAN bound trivalent americium too weakly, by about 0.8 eV for each Am atom, and tetravalent by 0.4. So it can make americium divalent where it really isn't.", "The moments on americium are the spins alone, without the orbital moment. In trivalent americium, the usual kind, the orbital moment cancels the spin, so americium may really have no moment.", "Americium has no stable isotope, so this crystal is radioactive.", "DFT can miss strong correlation in the 5f bands of americium, so the real states at the Fermi level may be quite different.", "r²SCAN+rVV10 can give a metal moments that are too large, or that the real one lacks, and can choose the wrong order."], "caution": "Some of these results are doubtful; see the notes after them.", "structure": {"cell": {"a": 4.615, "c": 21.306}, "sites": [["Am", "4e", 0, 0, 0.1168], ["Cd", "4d", 0, 0.5, 0.25], ["Bi", "4c", 0, 0.5, 0], ["Bi", "4e", 0, 0, 0.3457]], "relaxed_in": "r²SCAN+rVV10", "before_relaxation": {"source": "a calculated one, made by putting other elements into a structure from the Materials Project or the Crystallography Open Database, with its cell estimated from like compounds, by learned potentials and a fit to DFT's volumes", "space_group": "I4/mmm", "cell": {"a": 4.655, "c": 22.103}, "sites": [["Am", "4e", 0, 0, 0.1153], ["Cd", "4d", 0, 0.5, 0.25], ["Bi", "4c", 0, 0.5, 0], ["Bi", "4e", 0, 0, 0.3417]]}}, "values": {"formation_energy_eV_per_atom": -0.506, "energy_above_hull_meV_per_atom": 0, "cohesive_energy_eV_per_atom": 2.77, "band_gap_eV": 0.0, "states_at_fermi_level_per_eV_per_atom": 0.4, "unenhanced_sommerfeld_coefficient_mJ_per_K2_per_mol_of_atoms": 0.94, "density_g_per_cm3": 11.32, "volume_Å3_per_atom": 28.37, "magnetic_order": "antiferromagnetic", "kind_of_order_is_decided_in_this_method": true, "net_moment_μB_per_formula_unit": 0.0, "formation_energy_with_spin_orbit_eV_per_atom": -0.471, "band_gap_with_spin_orbit_eV": 0.0, "states_at_fermi_level_with_spin_orbit_per_eV_per_atom": 0.44, "dimensions_of_bonding": 3, "is_polar": false, "nearest_neighbours_Å": {"Cd–Bi": 3.08, "Bi–Bi": 3.26, "Am–Bi": 3.36}, "neighbours": {"Am": "8 Bi (4 at 3.36 and 4 at 3.39 Å) and 4 Cd at 3.66 Å [distorted cuboctahedron]", "Cd": "4 Bi at 3.08 Å, 4 Cd at 3.26 Å and 4 Am at 3.66 Å", "Bi1": "4 Bi at 3.26 Å and 4 Am at 3.39 Å", "Bi2": "4 Cd at 3.08 Å and 4 Am at 3.36 Å"}, "lowest_mixture_of_other_formulas": [{"formula": "AmBi2", "space_group": "Cmcm", "share_of_atoms": 0.75, "formation_energy_eV_per_atom": -0.65, "structure_is_by_analogy": true}, {"formula": "Cd", "share_of_atoms": 0.25}], "energy_above_that_mixture_meV_per_atom": -18}, "notes_on_the_results": {"notes": ["The formation energy is relative to double hcp Am (antiferromagnetic in r²SCAN+rVV10, unlike the real metal), hcp Cd and rhombohedral Bi.", "The relaxed crystal is itself among the listed phases, one built by analogy with a form of SrCdBi₂."]}, "run_times": {"relaxation_and_ground_state": ["r²SCAN+rVV10 single point, 4 runs (8 atoms, spin-polarised): from 62 s (49 k-points) to 1.9 min (144 k-points, light settings) on 4 vCPUs (Intel Xeon), summing to 5.2 min.", "r²SCAN+rVV10 single point, 8 runs (spin-polarised): from 20 s (16 atoms, 72 k-points, light settings) to 62 s (16 atoms, 256 k-points) on 16 vCPUs, summing to 4.4 min.", "r²SCAN+rVV10 relaxation (8 atoms, 243 k-points, spin-polarised, 7 steps): 85 s on 16 vCPUs (Intel Xeon).", "r²SCAN+rVV10 single point with band energies (16 atoms, 256 k-points, bands at 75 k-points, spin-polarised): 1.8 min on 16 vCPUs (Intel Xeon).", "r²SCAN+rVV10 single point with density of states (16 atoms, 50 k-points, 400-point k-mesh for the density of states, spin-polarised): 54 s on 16 vCPUs (Intel Xeon).", "r²SCAN+rVV10+SOC single point with density of states (16 atoms, 50 k-points, 400-point k-mesh for the density of states): 14 min on 16 vCPUs (Intel Xeon).", "Together these used 6.4 vCPU-hours."]}}